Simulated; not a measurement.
{"formula": "CaVSiO5", "space_group": "C2/c", "property": "orbital make-up of the electronic states", "method": {"name": "r²SCAN+U (U = 1 eV on V), with Löwdin's projections of the states", "program": "our DFT code", "known_error": "In our tests on eleven compounds of Cr to Ni, VASP's U, which acts on other orbitals than our DFT code's, gave the d states 1 to 9 points more of the valence edge, in one made the lowest empty state another band's, and moved the d states' centre up by up to 0.4 eV and the anion's p down by up to 0.6 in the five where those were compared, while another choice of orbitals often changes a share by 10 to 60% of itself."}, "notes": ["Our DFT code projects the states on free atoms' orbitals, made orthogonal by Löwdin's method, and our own script averages over energy, so counts and shares are approximate.", "A shell's centre is the mean energy of the middle 80% of its filled states, over all its element's atoms, and its marks are the means around their 10% and 90% points. Its count includes its share of the bonds, so a formally empty shell has one too.", "What a shell has below the lowest energy that is counted, as in the 2s bands of N, O and F, is left out, so its count can be short.", "Energies are from the valence-band top, and states are counted down to −12 eV. A shell may have gaps between its marks, so its centre is a mean and needn't be a level. Weight in a distant band can pull a mark far out, and the centre too.", "The U lowers the filled states of the shell that it acts on and raises the empty ones, so these figures depend on its size.", "The shares of the highest filled and the lowest empty state are means over any states that are degenerate with them. Those within 0.3 eV can differ, since a flatter band nearby can outweigh that state.", "The rest of the states lies in shells that aren't named, such as most elements' outer s, or in no orbital, as between the atoms. Most metals' empty p shells aren't projected on, so their neighbours' counts and shares take in part of that weight.", "The empty d shell of Ca is projected on for the shares, and not for the counts.", "The d shell of Ca is wide enough to take in part of the neighbours' states, so its weight in the filled states can be too high.", "The remaining notes are on the crystal's structure and ground state.", "r²SCAN+U can choose the wrong magnetic order, or give one to a crystal that really has none.", "A U can give moments to a compound with one d electron that really has none, as it does the metal SrVO₃, and VO₂, whose ions really pair."], "caution": "The crystal's structure or ground state is in some doubt; see the notes after the results.", "values": {"filled_shells": {"V 3d": {"electrons_per_atom": 2.9, "centre_eV": -3.59, "lower_mark_eV": -6.2, "upper_mark_eV": -0.2}, "Si 3p": {"electrons_per_atom": 0.9, "centre_eV": -5.21, "lower_mark_eV": -6.1, "upper_mark_eV": -3.0}, "O 2p": {"electrons_per_atom": 5.1, "centre_eV": -3.66, "lower_mark_eV": -6.2, "upper_mark_eV": -1.8}}, "shares_within_0.3_eV_of_the_valence_band_top_percent": {"V 3d": 67, "O 2p": 29, "Si 3p": 1, "Ca 3d": 1, "the rest": 2}, "shares_within_0.3_eV_of_the_conduction_band_bottom_percent": {"V 3d": 84, "O 2p": 14, "Si 3p": 1, "the rest": 1}, "shares_of_the_highest_filled_state_percent": {"V 3d": 62, "O 2p": 35, "Si 3p": 1, "the rest": 2}, "shares_of_the_lowest_empty_state_percent": {"V 3d": 87, "O 2p": 11, "Ca 3d": 1, "the rest": 1}}, "structure": {"cell": {"a": 6.534, "b": 8.67, "c": 6.91, "beta": 113.41}, "sites": [["Ca", "4e", 0, 0.3318, 0.25], ["V", "4a", 0, 0, 0], ["Si", "4e", 0, 0.6822, 0.25], ["O", "4e", 0, 0.0637, 0.25], ["O", "8f", 0.1037, 0.2111, 0.6155], ["O", "8f", 0.1854, 0.4346, 0.911]], "relaxed_in": "r²SCAN+U (U = 1 eV on V)", "starting_structure": "a calculated one from the Materials Project"}, "ground_state": {"method": "r²SCAN+U", "program": "our DFT code", "energy_above_hull_meV_per_atom": 0, "magnetic_order": "antiferromagnetic", "kind_of_order_is_decided_in_this_method": false}, "notes_on_the_results": {"notes": ["The remaining notes are on the crystal's structure and ground state.", "The magnetic order is undecided, since the lowest states are too close to rank with confidence.", "The gap depends on the order: in r²SCAN+U and on the same k-points, another state, with a net moment of 1.0 μB per formula unit, has a gap that is 0.28 eV narrower.", "The electrons with a U may settle in several states, and this is the lowest that a search found in this cell."]}, "run_times": {"this_property": ["Our DFT code, r²SCAN+U single point with density of states, 2 runs (32 atoms, 100 k-points, 630-point k-mesh for the density of states, spin-polarised): 93 s to 2.0 min each on 16 vCPUs (AMD EPYC).", "Of these, the runs added for the analysis of the shells (methods run: r²SCAN+U) used 25 vCPU-minutes.", "Of these, the runs added for the analysis of the band edges (methods run: r²SCAN+U) used 31 vCPU-minutes.", "A calculation may also rest on runs that weren't added for it."]}}